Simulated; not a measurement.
{"formula": "NdPd2Si", "space_group": "Pnma", "property": "Bader charges", "method": {"name": "r²SCAN, with Bader's analysis of the density", "program": "our DFT code", "known_error": "In our tests on ten compounds of lanthanides with 4f in the core, our DFT code's charge on the lanthanide was 0.03 to 0.08 e higher than VASP's, and no other element's differed by more."}, "notes": ["A Bader charge is not an oxidation state: in a salt it's usually smaller, and in an alloy it also counts how the atoms share the space.", "Our own script averages the atoms' charges, and gives any maximum of the density on a bond between two like atoms of a non-metal or metalloid to those atoms.", "Electrons between the atoms, as in an electride, count as an atom's unless the density has a maximum there.", "The remaining notes are on the crystal's structure and ground state.", "Nd is calculated as trivalent, with its 4f electrons held in the core, so their moment and levels are left out. Its PAW file is pslibrary's, regenerated with an added f projector that was set by agreement with VASP."], "values": {"mean_charges_e": {"Nd": 1.59, "Pd": -0.79, "Si": 0.0}, "mean_basin_volumes_Å3": {"Nd": 18.7, "Pd": 19.9, "Si": 15.4}}, "structure": {"cell": {"a": 7.555, "b": 6.904, "c": 5.676}, "sites": [["Nd", "4c", 0.0311, 0.25, 0.1459], ["Pd", "8d", 0.1736, 0.0524, 0.5928], ["Si", "4c", 0.3745, 0.25, 0.8513]], "relaxed_in": "r²SCAN", "starting_structure": "a calculated one from the Materials Project"}, "ground_state": {"method": "r²SCAN", "program": "our DFT code", "energy_above_hull_meV_per_atom": 0, "magnetic_order_without_4f_moments": "none"}, "run_times": {"this_property": ["Our DFT code, r²SCAN single point with Bader charges (16 atoms, 300 k-points): 25 s on 16 vCPUs (AMD EPYC)."]}}